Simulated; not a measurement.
{"formula": "KTaOI4", "space_group": "C2", "property": "effective masses", "method": {"name": "r²SCAN+rVV10 without spin–orbit coupling or phonons, as the bare bands' conductivity masses, averaged over each edge's carriers at 300 K", "program": "The DFT code and BoltzTraP2 26.3.1", "known_error": "In our tests against HSE06 with spin–orbit coupling, r²SCAN's mean masses were 8% off for the electrons of 12 semiconductors and 13% off for the holes of nine, which were mostly too light."}, "notes": ["The layers lie in the bc plane.", "A carrier's mass is the harmonic mean over directions.", "The distance to the next band is the least at one k-point, among the states within 0.1 eV of the edge.", "Spin–orbit coupling on its heavy atoms can change the masses markedly.", "Coordinates of k are in the reciprocal axes of the conventional cell.", "The remaining notes are on the crystal's structure and ground state.", "The gap of a halide in r²SCAN+rVV10 is typically 25 to 35% too narrow, by our tests."], "structure": {"cell": {"a": 14.597, "b": 3.963, "c": 8.162, "beta": 106.59}, "sites": [["K", "2a", 0, 0, 0], ["Ta", "2b", 0, 0.457, 0.5], ["O", "2b", 0, 0.995, 0.5], ["I", "4c", 0.14, 0.5017, 0.3326], ["I", "4c", 0.1434, 0.5007, 0.8087]], "relaxed_in": "r²SCAN+rVV10", "starting_structure": "a calculated one from the Alexandria database"}, "values": {"electron_mass_mₑ": 1.4, "electron_masses_by_direction_mₑ": {"at 8° from c": 0.58, "at 8° from the normal to the bc plane": 4.4, "along b": 4.7}, "electron_mass_within_layers_mₑ": 1.1, "electron_density_of_states_mass_mₑ": 2.1, "effective_density_of_conduction_states_at_300_K_per_cm3": 7.9e+19, "conduction_bottom_at": "Γ", "distance_to_the_next_conduction_band_eV": 0.72, "hole_mass_mₑ": 0.89, "hole_masses_by_direction_mₑ": {"along b": 0.34, "at 25° from [101]": 3.2, "at 8° from [10−1]": 6.9}, "hole_mass_within_layers_mₑ": 0.64, "hole_density_of_states_mass_mₑ": 2.6, "effective_density_of_valence_states_at_300_K_per_cm3": 1e+20, "valence_top_at": "near k = (0.73, 0, −0.2)", "distance_to_the_next_valence_band_eV": 0.16}, "ground_state": {"method": "r²SCAN+rVV10", "program": "dft", "energy_above_hull_meV_per_atom": 19, "magnetic_order": "none"}, "run_times": {"this_property": ["r²SCAN+rVV10 single point with band energies, 3 runs (7 atoms, 36 k-points): from 9 s (bands at 64 k-points) to 28 s (bands at 85 k-points) on 4 vCPUs, summing to 47 s.", "r²SCAN+rVV10 single point with band energies, 4 runs (7 atoms, 36 k-points): from 14 s (bands at 265 k-points) to 22 s (bands at 258 k-points) on 16 vCPUs (Intel Xeon), summing to 76 s.", "BoltzTraP2, band interpolation and Boltzmann transport (7 atoms, 4 bands, 640 irreducible k-points): 29 s on 4 vCPUs (AMD EPYC).", "Together these used 25 vCPU-minutes."]}}